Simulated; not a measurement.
{"formula": "Li4RhO4", "space_group": "P-1", "property": "Bader charges", "method": {"name": "r²SCAN, with Bader's analysis of the density", "program": "our DFT code", "known_error": "In our tests on over 100 crystals, our DFT code's and VASP's mean charges of an element differed by 0.01 e in the median, and by about 0.3 e at most, in perchlorates, where our DFT code's match a calculation with all the electrons."}, "notes": ["Sites are numbered by element in the order of the structure's list, and are given only where an element's atoms differ by 0.05 e or more.", "A Bader charge is not an oxidation state: in a salt it's usually smaller, and in an alloy it also counts how the atoms share the space.", "Our own script averages the atoms' charges, and gives any maximum of the density on a bond between two like atoms of a non-metal or metalloid to those atoms.", "The remaining notes are on the crystal's structure and ground state.", "r²SCAN can choose the wrong magnetic order, or give one to a crystal that really has none."], "caution": "The crystal's structure or ground state is in some doubt; see the notes after the results.", "values": {"mean_charges_e": {"Li": 0.89, "Rh": 1.56, "O": -1.28}, "charges_of_unlike_sites_e": {"O1": -1.4, "O2": -1.15}, "mean_basin_volumes_Å3": {"Li": 3.1, "Rh": 11.3, "O": 16.8}}, "structure": {"cell": {"a": 3.068, "b": 5.012, "c": 6.201, "alpha": 80.95, "beta": 75.92, "gamma": 89.22}, "sites": [["Li", "2i", 0.3115, 0.9038, 0.3838], ["Li", "2i", 0.3972, 0.3684, 0.1925], ["Rh", "1a", 0, 0, 0], ["O", "2i", 0.1483, 0.8575, 0.7047], ["O", "2i", 0.441, 0.7528, 0.1099]], "relaxed_in": "r²SCAN", "starting_structure": "a calculated one from the Alexandria database"}, "ground_state": {"method": "r²SCAN", "program": "our DFT code", "energy_above_hull_meV_per_atom": 0, "magnetic_order": "ferromagnetic", "kind_of_order_is_decided_in_this_method": false}, "notes_on_the_results": {"notes": ["The remaining notes are on the crystal's structure and ground state.", "The crystal's relaxation began in space group C2/m with 9 atoms in the primitive cell, and didn't keep that symmetry.", "The magnetic order is undecided, since an order that lay near or below parallel spins in rougher runs has no final run on this structure.", "Without a U, the gap in r²SCAN of a compound with moments on an open d shell can be several times too narrow.", "The ground state leaves out spin–orbit coupling, which is strong on Rh, and can change or remove the moments, and with them the order and any gap."]}, "run_times": {"this_property": ["Our DFT code, r²SCAN single point with Bader charges (36 atoms, 192 k-points, spin-polarised): 3.2 min on 16 vCPUs (Intel Xeon)."]}}